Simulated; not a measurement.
{"formula": "MgAu7Ga2Bi2", "space_group": "C2/m", "property": "orbital make-up of the electronic states", "method": {"name": "r²SCAN, with Löwdin's projections of the states", "program": "our DFT code", "known_error": "In our tests on 61 crystals, our DFT code and VASP agreed within 0.05 eV on a centre and 1 point on a share nine times in ten, but another choice of orbitals often changes a share by 10 to 60% of itself, and typically moves a centre by 0.1 eV, or by 0.3 for an early metal's d and 0.7 for a metal's p."}, "notes": ["Our DFT code projects the states on free atoms' orbitals, made orthogonal by Löwdin's method, and our own script averages over energy, so counts and shares are approximate.", "A shell's centre is the mean energy of the middle 80% of its filled states, over all its element's atoms, and its marks are the means around their 10% and 90% points. Its count includes its share of the bonds, so a formally empty shell has one too.", "Energies are from the Fermi level, and states are counted down to −12 eV, or −17 for Ga 4s, Ga 4p, Bi 6s and Bi 6p. A shell may have gaps between its marks, so its centre is a mean and needn't be a level. Weight in a distant band can pull a mark far out, and the centre too.", "Densities of states are of both spins, and are converged to about 5%, except beside narrow peaks and in dips. Those at the Fermi level are averaged over about 0.1 eV, so beside a steep edge they take in its tail.", "The rest of the states lies in shells that aren't named, such as most elements' outer s, or in no orbital, as between the atoms. Most metals' empty p shells aren't projected on, so their neighbours' counts and shares take in part of that weight.", "These states are calculated without spin–orbit coupling, which would split Au 5d and Bi 6p."], "structure": {"cell": {"a": 5.916, "b": 5.872, "c": 14.544, "beta": 95.13}, "sites": [["Mg", "2a", 0, 0, 0], ["Au", "2b", 0, 0.5, 0], ["Au", "4i", 0.365, 0, 0.5795], ["Au", "8j", 0.2187, 0.2504, 0.8598], ["Ga", "4i", 0.4439, 0, 0.7509], ["Bi", "4i", 0.1234, 0, 0.3974]], "relaxed_in": "r²SCAN", "starting_structure": "a calculated one from the Alexandria database"}, "values": {"filled_shells": {"Au 5d": {"electrons_per_atom": 9.7, "centre_eV": -4.83, "lower_mark_eV": -6.3, "upper_mark_eV": -3.3}, "Ga 4s": {"electrons_per_atom": 1.5, "centre_eV": -6.32, "lower_mark_eV": -8.9, "upper_mark_eV": -1.2}, "Ga 4p": {"electrons_per_atom": 2.2, "centre_eV": -3.49, "lower_mark_eV": -7.7, "upper_mark_eV": -0.5}, "Bi 6s": {"electrons_per_atom": 1.9, "centre_eV": -10.85, "lower_mark_eV": -12.3, "upper_mark_eV": -4.2}, "Bi 6p": {"electrons_per_atom": 3.1, "centre_eV": -3.08, "lower_mark_eV": -6.4, "upper_mark_eV": -0.4}}, "states_at_the_fermi_level_per_eV_per_atom": 0.39, "mean_states_per_eV_per_atom_in_ranges_from_the_fermi_level": {"−1.5 to 0 eV": 0.37, "−0.3 to 0 eV": 0.4, "0 to 0.3 eV": 0.33, "0 to 1.5 eV": 0.35}, "shares_at_the_fermi_level_percent": {"Bi 6p": 29, "Ga 4p": 21, "Au 5d": 14, "Ga 4s": 5, "Bi 6s": 1, "the rest": 30}, "states_at_the_fermi_level_per_eV_per_atom_of_its_element": {"Au 5d": 0.098, "Ga 4s": 0.11, "Ga 4p": 0.5, "Bi 6s": 0.02, "Bi 6p": 0.68}}, "ground_state": {"method": "r²SCAN", "program": "our DFT code", "energy_above_hull_meV_per_atom": 74, "magnetic_order": "none"}, "notes_on_the_results": {"notes": ["Within 1.5 eV of the Fermi level the density of states, per eV and atom and averaged over about 0.1 eV, is highest (0.42) at −0.30 eV. Within 1.5 eV of the Fermi level it is lowest (0.30) at the lower end of that range."]}, "run_times": {"this_property": ["Our DFT code, r²SCAN single point with density of states (12 atoms, 243 k-points, 1,280-point k-mesh for the density of states): 30 s on 16 vCPUs (AMD EPYC)."]}}